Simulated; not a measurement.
{"material": "amorphous SiO₂/largely crystalline HfO₂ with an oxide layer of 75% Ti and 25% Eu", "family": "dipole layers between amorphous silica and largely crystalline hafnia", "design": {"dopant": "Eu", "codopant": "Ti", "share": 75}, "added_cations_1e14_per_cm2": {"Eu": 1.81, "Ti": 5.44}, "method": "Learned potentials made this structure. NEP89 quenched the two films, and PET-MAD relaxed them, and then, with every mass set to 25 u, melted the middle of the stack at 5000 K, held it at 3200 K for 4.5 ps, cooled it to 1400 K in 9 ps and then to 100 K, and relaxed it. r²SCAN in VASP at 420 eV (PAW, Γ point, dipole correction) then relaxed it for up to 12 steps, towards 0.12 eV/Å. Atoms tagged 0 stayed where the potentials put them, and those tagged 2 moved as one body. A threshold shift is the vacuum step of a blank, which is the same stack with a layer of HfO₂, less this stack's. The learned potential is poor for open 4f shells, so it melted Y in place of Eu, and only the DFT relaxation tells the two apart. There Eu is trivalent, with its 4f electrons held in the core, so their levels are left out of the gap. Our DFT code has no PAW file of Eu, Gd or Yb with 4f in the core, so VASP calculated these cells. The undoped ones are our DFT code's.", "check_against_measurements": "This method missed its check: for six elements, differences between mean shifts were 0.32 V off, where 0.25 was allowed and predicting no change gives 0.44. That supports a large change's direction, and not its size. The other quantities are unchecked. No measured shift was compared for Eu. Measured with Ti alone, in other stacks: about +0.25 V for 1 nm of its oxide (Maeng et al., Applied Physics Letters 96, 082905, 2010).", "limits": "There is no silicon channel, gate metal or fixed charge, and the layer was put at the interface by hand. The potentials have no explicit long-range electrostatics. PET-MAD's energies favour large dipoles more than r²SCAN's do, so it probably exaggerates differences between layers. The slab's free faces can set its gap. The melt's height is fixed by an assumed volume for each oxide, which the added thickness mostly repeats.", "note": "This is one small glass. Its step scatters from glass to glass by 0.6 to 1.2 V, depending on the layer, so only the mean of many is a prediction. A state's shares are of its weight inside VASP's PAW spheres, and another division would give other shares.", "zero_of_the_shifts": "The blank only adds HfO₂ to HfO₂, which should shift nothing, yet its vacuum step lies 0.26 ± 0.05 V from that of the stack with no layer, for an unknown cause. So the zero of these shifts is unsure by about that much, and those from the blank were mostly more negative than the measured ones. This layer's mean shift is negative from the blank and positive from the stack with no layer, so the calculation doesn't show which way it moves a threshold.", "threshold_shift_of_all_cells_V": {"mean": -0.197, "standard_error": 0.057, "cells": 125, "mean_from_the_stack_with_no_layer": 0.061}, "r2SCAN": {"vacuum_step_hafnia_less_silica_eV": -1.219, "slab_gap_eV": 2.879, "highest_filled_state_shares": {"O": 0.91, "Si": 0.0, "Hf": 0.08, "Ti": 0.01, "Eu": 0.0}, "lowest_empty_state_shares": {"O": 0.08, "Si": 0.0, "Hf": 0.03, "Ti": 0.88, "Eu": 0.0}, "threshold_shift_V": -0.17, "largest_force_left_eV_per_angstrom": 0.089, "dopants": {"Eu": {"effective_coordination_number": 5.01, "oxygen_bond_angstrom": 2.287, "share_of_its_oxygens_on_Si": 0.55, "share_of_its_oxygens_on_Hf": 0.64}, "Ti": {"effective_coordination_number": 4.03, "oxygen_bond_angstrom": 1.865, "share_of_its_oxygens_on_Si": 0.28, "share_of_its_oxygens_on_Hf": 0.68}}, "Si_O_Si_bridges": 43, "oxygens_on_one_Si": 11, "O_O_bonds": 0}, "structure_from_the_learned_potentials": {"cell_angstrom": [10.5, 10.5, 29.0], "elements": "O O O Si O O Si Si O O O O O O Si O O Si Si O O O Si O O Si Si Si Si O O O Si Si O O O O O O O O O Si O Si O O O O O O Si Si Si O Si O Si O Si O O Si O Si Si O O O O O O O Hf O O O Hf O O O Hf O O O O Hf Hf Hf O Hf Hf Hf O Hf Hf O Hf O Hf Hf O O O Hf Hf O O O O O Hf O O O Hf O O O Hf Hf O Hf O Hf Hf O O O O O O O O O Hf O O O O O O O O Ti O O Ti Ti O O Ti Ti O O O O O O O Ti O O Eu Eu O", "tags": "00101011101100111000011000001111010101111000110011001100011111110000110021212221121112122211212111211121221221111212221222212111111222112222121211111111111111111111111", "positions_angstrom": [[1.993, 1.491, 8.916], [4.124, 2.274, 7.519], [9.17, 0.911, 12.995], [9.264, 4.665, 5.995], [8.599, 9.082, 10.194], [5.684, 2.677, 5.488], [4.464, 9.966, 9.597], [2.585, 5.012, 10.327], [8.484, 1.141, 10.387], [8.797, 4.752, 7.549], [5.405, 8.767, 10.249], [1.305, 5.722, 9.612], [2.145, 7.383, 7.979], [10.11, 0.345, 8.671], [5.533, 5.067, 10.262], [4.694, 7.618, 12.637], [3.145, 3.521, 9.868], [0.971, 0.713, 7.908], [4.201, 2.12, 5.913], [4.209, 0.537, 5.551], [8.827, 8.846, 6.004], [1.567, 3.466, 14.011], [8.681, 10.424, 9.302], [0.707, 1.694, 6.626], [6.186, 9.282, 5.984], [2.077, 8.446, 6.746], [9.853, 7.606, 6.314], [4.667, 9.713, 6.372], [3.001, 2.659, 14.207], [2.063, 4.75, 11.837], [7.138, 8.292, 12.276], [6.485, 4.67, 8.992], [0.854, 7.152, 8.944], [8.666, 8.164, 11.521], [7.365, 2.613, 7.618], [5.503, 3.824, 11.281], [4.688, 10.034, 7.96], [0.914, 10.317, 11.814], [0.046, 2.969, 11.624], [0.727, 8.295, 10.076], [2.794, 1.44, 15.282], [10.065, 7.369, 7.94], [2.804, 2.816, 5.34], [7.881, 3.848, 8.536], [4.821, 0.925, 10.191], [8.997, 2.512, 11.143], [1.689, 9.894, 7.351], [1.978, 3.761, 7.617], [8.961, 6.629, 11.3], [4.031, 5.763, 10.09], [3.549, 8.567, 6.071], [7.71, 10.076, 8.008], [10.253, 10.227, 12.985], [0.832, 4.008, 12.615], [2.926, 2.761, 8.486], [8.186, 3.61, 5.322], [1.425, 3.113, 6.232], [2.966, 9.605, 10.147], [5.779, 7.798, 11.483], [8.085, 3.059, 12.37], [1.727, 9.108, 11.067], [9.565, 8.774, 12.712], [5.627, 5.356, 16.267], [3.28, 8.037, 13.36], [9.304, 6.249, 5.578], [7.235, 2.443, 5.996], [7.643, 9.903, 6.397], [7.726, 0.898, 5.705], [8.723, 3.562, 9.879], [0.33, 10.087, 14.494], [0.268, 4.088, 5.661], [0.856, 7.983, 5.763], [8.402, 4.846, 23.626], [5.431, 8.014, 15.482], [1.858, 3.093, 23.25], [7.044, 1.411, 19.085], [8.399, 1.346, 23.622], [0.386, 10.094, 21.865], [9.772, 8.343, 22.151], [4.638, 3.144, 17.915], [3.688, 10.488, 17.506], [0.384, 3.095, 21.863], [2.067, 1.119, 17.119], [5.972, 1.457, 12.742], [8.116, 6.484, 17.566], [3.109, 10.101, 21.667], [10.373, 5.109, 13.363], [1.858, 10.094, 23.252], [1.858, 6.592, 23.246], [7.109, 6.594, 23.254], [0.722, 10.163, 17.185], [3.136, 3.257, 19.445], [4.524, 8.346, 22.148], [0.215, 9.992, 19.219], [3.152, 8.346, 23.618], [3.5, 10.121, 19.522], [8.087, 6.646, 19.516], [1.861, 0.799, 19.267], [7.105, 3.093, 23.251], [3.381, 9.486, 13.977], [6.209, 3.342, 19.286], [7.76, 5.245, 16.137], [0.709, 1.345, 23.678], [8.582, 1.414, 15.821], [3.152, 4.843, 23.616], [9.772, 1.344, 22.151], [7.803, 10.09, 19.703], [5.961, 8.348, 23.678], [5.634, 3.093, 21.86], [9.781, 2.675, 18.063], [4.343, 1.473, 20.027], [4.11, 3.622, 14.888], [7.513, 1.666, 14.077], [3.111, 6.596, 21.662], [4.471, 4.607, 20.027], [5.637, 6.596, 21.864], [4.52, 1.343, 22.151], [0.711, 4.847, 23.676], [6.714, 10.083, 14.35], [8.36, 10.094, 21.667], [7.107, 10.094, 23.25], [9.77, 4.844, 22.151], [8.402, 8.344, 23.624], [1.003, 5.838, 15.132], [0.711, 8.341, 23.677], [0.254, 4.394, 18.209], [2.929, 6.911, 19.503], [8.888, 10.271, 18.014], [4.317, 8.345, 20.073], [9.654, 0.895, 20.117], [7.007, 5.02, 19.733], [8.359, 6.594, 21.668], [0.387, 6.593, 21.856], [5.96, 4.844, 23.675], [7.208, 3.44, 17.426], [9.752, 5.232, 19.696], [4.523, 4.844, 22.146], [5.958, 1.343, 23.677], [3.105, 3.09, 21.663], [3.151, 1.346, 23.626], [3.812, 7.081, 17.723], [8.356, 3.098, 21.666], [1.972, 5.054, 19.306], [5.638, 10.095, 21.858], [7.719, 6.401, 14.466], [7.026, 8.33, 14.606], [9.559, 8.49, 19.998], [2.918, 6.863, 14.452], [10.13, 9.192, 15.898], [8.395, 1.71, 17.553], [2.449, 5.365, 16.356], [5.82, 1.619, 15.646], [4.067, 6.369, 16.124], [5.499, 3.302, 16.097], [1.864, 8.598, 19.382], [3.367, 2.158, 12.721], [8.427, 8.712, 15.693], [6.286, 6.284, 11.068], [7.158, 3.65, 14.808], [10.068, 4.979, 16.364], [0.432, 7.592, 15.751], [4.846, 2.104, 11.63], [1.855, 2.975, 17.845], [6.972, 8.358, 19.534], [8.086, 5.239, 12.662], [4.705, 10.221, 15.414], [2.18, 8.0, 12.161]]}, "structure_after_r2SCAN": {"cell_angstrom": [10.5, 10.5, 29.0], "elements": "O O O Si O O Si Si O O O O O O Si O O Si Si O O O Si O O Si Si Si Si O O O Si Si O O O O O O O O O Si O Si O O O O O O Si Si Si O Si O Si O Si O O Si O Si Si O O O O O O O Hf O O O Hf O O O Hf O O O O Hf Hf Hf O Hf Hf Hf O Hf Hf O Hf O Hf Hf O O O Hf Hf O O O O O Hf O O O Hf O O O Hf Hf O Hf O Hf Hf O O O O O O O O O Hf O O O O O O O O Ti O O Ti Ti O O Ti Ti O O O O O O O Ti O O Eu Eu O", "tags": "00101011101100111000011000001111010101111000110011001100011111110000110021212221121112122211212111211121221221111212221222212111111222112222121211111111111111111111111", "positions_angstrom": [[1.993, 1.491, 8.916], [4.124, 2.274, 7.519], [9.328, 1.105, 12.527], [9.264, 4.665, 5.995], [8.636, 9.165, 10.177], [5.684, 2.677, 5.488], [4.521, 10.06, 9.575], [2.638, 5.063, 10.261], [8.373, 1.242, 10.232], [8.797, 4.752, 7.549], [5.584, 8.99, 10.231], [1.31, 5.722, 9.589], [2.145, 7.383, 7.979], [10.11, 0.345, 8.671], [5.575, 5.176, 10.101], [4.752, 7.539, 12.373], [3.203, 3.557, 9.842], [0.971, 0.713, 7.908], [4.201, 2.12, 5.913], [4.209, 0.537, 5.551], [8.827, 8.846, 6.004], [1.632, 3.593, 13.933], [8.661, 10.481, 9.264], [0.707, 1.694, 6.626], [6.186, 9.282, 5.984], [2.077, 8.446, 6.746], [9.853, 7.606, 6.314], [4.667, 9.713, 6.372], [3.129, 2.911, 14.079], [2.176, 4.856, 11.791], [7.254, 8.234, 12.205], [6.458, 4.679, 8.84], [0.854, 7.152, 8.944], [8.797, 8.232, 11.457], [7.365, 2.613, 7.618], [5.637, 4.024, 11.234], [4.688, 10.034, 7.96], [1.064, 10.359, 11.708], [0.113, 3.098, 11.528], [0.755, 8.349, 10.017], [3.076, 1.578, 15.016], [10.065, 7.369, 7.94], [2.804, 2.816, 5.34], [7.881, 3.848, 8.536], [4.778, 1.061, 10.112], [9.066, 2.44, 11.174], [1.689, 9.894, 7.351], [1.978, 3.761, 7.617], [9.162, 6.73, 11.17], [4.061, 5.825, 9.949], [3.549, 8.567, 6.071], [7.71, 10.076, 8.008], [10.362, 10.385, 12.811], [0.906, 4.117, 12.517], [2.926, 2.761, 8.486], [8.186, 3.61, 5.322], [1.425, 3.113, 6.232], [3.075, 9.561, 10.117], [5.905, 7.875, 11.33], [8.115, 3.103, 12.328], [1.805, 9.103, 10.989], [9.622, 8.93, 12.662], [5.849, 5.496, 16.042], [3.4, 8.028, 13.141], [9.304, 6.249, 5.578], [7.235, 2.443, 5.996], [7.643, 9.903, 6.397], [7.726, 0.898, 5.705], [8.675, 3.613, 9.925], [0.318, 10.446, 14.353], [0.268, 4.088, 5.661], [0.856, 7.983, 5.763], [8.993, 4.964, 23.287], [5.666, 8.105, 15.128], [2.449, 3.211, 22.911], [7.643, 1.59, 18.808], [8.991, 1.465, 23.282], [0.977, 10.212, 21.525], [10.364, 8.461, 21.812], [5.136, 3.28, 17.681], [4.139, 10.616, 17.197], [0.975, 3.213, 21.524], [2.513, 1.242, 16.889], [5.958, 1.557, 12.68], [8.202, 6.686, 17.278], [3.7, 10.219, 21.328], [10.452, 5.259, 13.195], [2.449, 10.212, 22.913], [2.45, 6.711, 22.906], [7.7, 6.712, 22.914], [1.245, 10.252, 16.939], [3.67, 3.39, 19.164], [5.116, 8.464, 21.809], [0.8, 10.12, 18.95], [3.744, 8.464, 23.279], [4.064, 10.249, 19.204], [8.638, 6.78, 19.174], [2.422, 0.94, 19.012], [7.696, 3.211, 22.911], [3.516, 9.514, 13.649], [6.754, 3.49, 19.043], [8.145, 5.367, 15.93], [1.301, 1.463, 23.339], [8.834, 1.596, 15.516], [3.744, 4.961, 23.277], [10.363, 1.462, 21.812], [8.388, 10.235, 19.371], [6.552, 8.466, 23.339], [6.225, 3.211, 21.521], [10.405, 2.884, 17.516], [4.932, 1.56, 19.72], [4.189, 3.922, 14.809], [7.614, 1.799, 13.906], [3.702, 6.714, 21.323], [5.073, 4.706, 19.733], [6.228, 6.714, 21.525], [5.111, 1.461, 21.811], [1.302, 4.965, 23.337], [7.047, 10.214, 14.063], [8.951, 10.212, 21.328], [7.699, 10.212, 22.911], [10.361, 4.962, 21.812], [8.994, 8.462, 23.285], [1.04, 6.15, 14.828], [1.303, 8.459, 23.338], [0.951, 4.644, 17.674], [3.399, 7.052, 19.249], [9.44, 10.424, 17.645], [4.846, 8.444, 19.723], [10.221, 1.053, 19.771], [7.666, 5.092, 19.521], [8.95, 6.712, 21.329], [0.978, 6.712, 21.517], [6.551, 4.962, 23.336], [7.667, 3.614, 17.158], [10.373, 5.609, 19.022], [5.114, 4.962, 21.807], [6.55, 1.462, 23.338], [3.697, 3.208, 21.324], [3.742, 1.464, 23.287], [4.087, 7.118, 17.39], [8.947, 3.216, 21.327], [2.556, 5.153, 19.07], [6.23, 10.213, 21.518], [8.005, 6.544, 14.283], [7.322, 8.415, 14.424], [10.112, 8.636, 19.663], [3.072, 6.882, 14.276], [10.254, 9.508, 15.825], [8.914, 1.963, 17.257], [2.279, 5.554, 16.27], [6.043, 1.789, 15.372], [4.251, 6.332, 15.836], [5.774, 3.5, 15.848], [2.396, 8.751, 19.147], [3.461, 2.482, 12.562], [8.573, 8.913, 15.642], [6.407, 6.438, 10.732], [7.282, 3.84, 14.6], [10.217, 5.199, 16.029], [0.547, 7.897, 15.463], [4.924, 2.286, 11.505], [2.436, 3.109, 17.571], [7.543, 8.53, 19.295], [8.077, 5.314, 12.417], [4.958, 10.343, 15.0], [2.185, 7.94, 12.061]]}, "run_times": ["melt and quench of 2 cells with the learned potential PET-MAD, 64 runs (167 atoms): 2,162 to 5,588 s each on 4 vCPUs (AMD EPYC, Intel Xeon).", "r²SCAN relaxation in VASP, 128 runs (167 atoms): 905 to 18,581 s each on 16 vCPUs (AMD EPYC, Intel Xeon).", "HSE06 single point in VASP, 4 runs (167 atoms): 1,545 to 2,309 s each on 16 vCPUs (AMD EPYC)."]}